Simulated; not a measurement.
{"formula": "KFe2S3", "space_group": "Cmcm", "property": "altermagnetism and spin splitting", "method": {"name": "r²SCAN", "program": "dft", "known_error": "Its classing of a given order agreed with a second analysis for all 137 antiferromagnets in our tests, so it is as sure as the calculated order and structure."}, "notes": ["The remaining notes are on the crystal's structure and ground state.", "r²SCAN can choose the wrong magnetic order, or give one to a crystal that really has none."], "caution": "The crystal's structure or ground state is in some doubt; see the notes after the results.", "values": {"is_altermagnet": false, "largest_spin_moment_within_a_sphere_μB": 3.07, "best_other_order_less_best_altermagnet_meV_per_magnetic_atom": -4.0}, "structure": {"cell": {"a": 9.016, "b": 11.21, "c": 5.464}, "sites": [["K", "4c", 0, 0.1709, 0.25], ["Fe", "8e", 0.352, 0, 0], ["S", "4c", 0, 0.6157, 0.25], ["S", "8g", 0.2199, 0.8877, 0.25]], "relaxed_in": "r²SCAN", "starting_structure": "a measured one from the Crystallography Open Database"}, "ground_state": {"method": "r²SCAN", "program": "dft", "energy_above_hull_meV_per_atom": 0, "magnetic_order": "antiferromagnetic"}, "notes_on_the_results": {"notes": ["In the calculated order, spins are parallel out to 2.67 Å, and opposed in all of the Fe–Fe pairs at 2.73 Å and in all at 3.82 Å. The real crystal's pattern can be another.", "It isn't an altermagnet, since a translation takes one spin's atoms to the other's, which makes the two spins' bands the same at every k-point. Of the orders that were searched, the best altermagnet lies 4 meV per Fe higher. That compares the best order of each sort on the structure and k-points of the search's rougher runs, and so leaves out what each gains by relaxing. The two oppose about the same shares of the near pairs of spins, so a list of orders by those shares may show them as one.", "The remaining notes are on the crystal's structure and ground state.", "Without a U, the gap in r²SCAN of a compound with moments on an open d shell can be several times too narrow."]}}